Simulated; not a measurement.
{"formula": "Pd6PtGa2", "space_group": "Fmmm", "property": "electric field gradients and quadrupole couplings", "method": {"name": "r²SCAN", "program": "our DFT code", "known_error": "These runs use's own PAW data, which differ from the ground state's."}, "notes": ["The gradients are for atoms at rest. Vzz is the tensor's principal value of largest size. A coupling is the size of eQVzz/h, for the isotope's tabulated quadrupole moment Q (Stone, IAEA, INDC(NDS)-0833, 2021). A site's number counts its element's sites in the structure's order.", "Spin–orbit coupling is left out, which can move the gradients at and beside Pt. In our tests it moved some heavy elements' by next to nothing, and Bi's in Bi₂Se₃ by over half.", "We haven't compared a gradient at Pt with measurement, so the known error doesn't cover it."], "caution": "Some of these results are doubtful; see the notes after them.", "structure": {"cell": {"a": 4.076, "b": 10.538, "c": 12.404}, "sites": [["Pd", "8h", 0, 0.3313, 0], ["Pd", "16m", 0, 0.1533, 0.1742], ["Pt", "4a", 0, 0, 0], ["Ga", "8i", 0, 0, 0.3486]], "relaxed_in": "r²SCAN", "starting_structure": "a calculated one from the Alexandria database"}, "values": {"sites": {"Pd1": {"Vzz_1e21_V_per_m2": -3.47, "asymmetry": 0.46, "isotope": "105Pd", "quadrupole_coupling_size_MHz": 55.4, "highest_NQR_line_MHz": 16.0}, "Pd2": {"Vzz_1e21_V_per_m2": -4.04, "asymmetry": 0.61, "isotope": "105Pd", "quadrupole_coupling_size_MHz": 64.4, "highest_NQR_line_MHz": 18.2}, "Pt": {"Vzz_1e21_V_per_m2": 7.15, "asymmetry": 0.46, "Vzz_axis": "along a"}, "Ga": {"Vzz_1e21_V_per_m2": 2.16, "asymmetry": 0.71, "isotope": "69Ga", "quadrupole_coupling_size_MHz": 8.93, "highest_NQR_line_MHz": 4.83}}}, "ground_state": {"method": "r²SCAN", "program": "our DFT code", "energy_above_hull_meV_per_atom": 38, "magnetic_order": "none"}, "notes_on_the_results": {"notes": ["By Löwdin's projections in our DFT code, Pt's d orbitals hold 9.07 electrons, and dxy + dx²−y² − (dxz + dyz)/2 − dz² is +0.06, with z along the axis of Vzz. These counts move charge from anions to cations, so they compare only between sites with like neighbours, and to about 0.03 electron. A positive imbalance makes Vzz more positive, but uneven p orbitals, which aren't counted, often outweigh it.", "The gradient at Pd1, Pd2 and Pt is what is left of large parts that cancel. In our repeats of gradients over 0.3 × 10²¹ V/m² that passed our other checks, our DFT code's and VASP's sizes differed by over a quarter at 3 of 36 sites of Pd.", "At Pd1, Pd2 and Ga, a coarser mesh of k-points may change the gradient by up to a quarter, or by 0.04 × 10²¹ V/m² where it is small."]}, "run_times": {"this_property": ["Our DFT code, r²SCAN single point with electric field gradients (9 atoms, 3,000 k-points): 2.7 min on 4 vCPUs (Intel Xeon).", "Our DFT code, r²SCAN single point with electric field gradients on a coarser k-mesh as a check (9 atoms, 1,536 k-points): 53 s on 4 vCPUs (Intel Xeon).", "Our DFT code, r²SCAN single point (9 atoms, 648 k-points): 31 s on 4 vCPUs (AMD EPYC).", "Together these used 16 vCPU-minutes."]}}